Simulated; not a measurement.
{"formula": "SrLaNiTaO6", "space_group": "Cm", "property": "Bader charges", "method": {"name": "r²SCAN+U (U = 2.4 eV on Ni), with Bader's analysis of the density", "program": "our DFT code", "known_error": "In our tests on over 100 crystals, our DFT code's and VASP's mean charges of an element differed by 0.01 e in the median, and by about 0.3 e at most, in perchlorates, where our DFT code's match a calculation with all the electrons."}, "notes": ["Sites are numbered by element in the order of the structure's list, and are given only where an element's atoms differ by 0.05 e or more.", "A Bader charge is not an oxidation state: in a salt it's usually smaller, and in an alloy it also counts how the atoms share the space.", "Our own script averages the atoms' charges, and gives any maximum of the density on a bond between two like atoms of a non-metal or metalloid to those atoms.", "The values leave out spin–orbit coupling.", "The remaining notes are on the crystal's structure and ground state.", "In our tests on oxides of divalent Mn or Ni, the gap in r²SCAN with a U was mostly too narrow, by up to 1.8 eV.", "r²SCAN+U can choose the wrong magnetic order, or give one to a crystal that really has none."], "caution": "The crystal's structure or ground state is in some doubt; see the notes after the results.", "structure": {"cell": {"a": 29.413, "b": 5.608, "c": 7.937, "beta": 105.64}, "sites": [["Sr", "2a", 0, 0, 0], ["Sr", "2a", 0.0009, 0, 0.5164], ["Sr", "2a", 0.2017, 0, 0.7101], ["Sr", "2a", 0.605, 0, 0.1015], ["Sr", "2a", 0.608, 0, 0.6232], ["La", "2a", 0.204, 0, 0.206], ["La", "2a", 0.3989, 0, 0.9174], ["La", "2a", 0.4032, 0, 0.4054], ["La", "2a", 0.8074, 0, 0.3055], ["La", "2a", 0.8131, 0, 0.8381], ["Ni", "2a", 0.1029, 0, 0.8593], ["Ni", "2a", 0.3035, 0, 0.0621], ["Ni", "2a", 0.7047, 0, 0.4602], ["Ni", "2a", 0.9046, 0, 0.1617], ["Ni", "2a", 0.9039, 0, 0.6607], ["Ta", "2a", 0.1061, 0, 0.3665], ["Ta", "2a", 0.3016, 0, 0.5631], ["Ta", "2a", 0.5042, 0, 0.2629], ["Ta", "2a", 0.5043, 0, 0.7606], ["Ta", "2a", 0.7044, 0, 0.9601], ["O", "2a", 0.0894, 0, 0.5863], ["O", "2a", 0.1185, 0, 0.1314], ["O", "2a", 0.2886, 0, 0.7891], ["O", "2a", 0.3211, 0, 0.3375], ["O", "2a", 0.4886, 0, 0.9956], ["O", "2a", 0.519, 0, 0.5219], ["O", "2a", 0.6906, 0, 0.1921], ["O", "2a", 0.7223, 0, 0.738], ["O", "2a", 0.8876, 0, 0.3955], ["O", "2a", 0.915, 0, 0.9212], ["O", "4b", 0.0511, 0.2538, 0.84], ["O", "4b", 0.0532, 0.2512, 0.2688], ["O", "4b", 0.1526, 0.2458, 0.4434], ["O", "4b", 0.1565, 0.2514, 0.8816], ["O", "4b", 0.2537, 0.2543, 0.0609], ["O", "4b", 0.2548, 0.2442, 0.4593], ["O", "4b", 0.3514, 0.2441, 0.653], ["O", "4b", 0.3539, 0.2452, 0.0709], ["O", "4b", 0.454, 0.236, 0.6673], ["O", "4b", 0.456, 0.2381, 0.2514]], "relaxed_in": "r²SCAN+U (U = 2.4 eV on Ni)", "starting_structure": "a calculated one from the Materials Project"}, "values": {"mean_charges_e": {"Sr": 1.63, "La": 2.16, "Ni": 1.34, "Ta": 2.95, "O": -1.35}, "charges_of_unlike_sites_e": {"Ni1": 1.36, "Ni2": 1.32, "Ni3": 1.37, "Ni4": 1.31, "Ni5": 1.33, "O1": -1.34, "O2": -1.34, "O3": -1.33, "O4": -1.34, "O5": -1.38, "O6": -1.36, "O7": -1.35, "O8": -1.35, "O9": -1.33, "O10": -1.36, "O11": -1.34, "O12": -1.38, "O13": -1.33, "O14": -1.36, "O15": -1.35, "O16": -1.33, "O17": -1.35, "O18": -1.33, "O19": -1.35, "O20": -1.33}, "mean_basin_volumes_Å3": {"Sr": 15.8, "La": 17.9, "Ni": 8.5, "Ta": 8.8, "O": 12.5}}, "ground_state": {"method": "r²SCAN+U", "program": "our DFT code", "energy_above_hull_meV_per_atom": 16, "magnetic_order": "ferrimagnetic"}, "notes_on_the_results": {"notes": ["The remaining notes are on the crystal's structure and ground state.", "Learned potentials relaxed some other structures of this formula and put them higher, and DFT didn't calculate them, so one may still be lower."]}, "run_times": {"this_property": ["Our DFT code, r²SCAN+U single point with Bader charges (50 atoms, 64 k-points, spin-polarised): 5.6 min on 16 vCPUs (Intel Xeon)."]}}